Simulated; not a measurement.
{"formula": "Hf2Mn", "space_group": "Fd-3m", "property": "relaxed structure and formation energy", "method": {"name": "r²SCAN", "program": "dft", "known_error": "On magnetic metals in our tests, it missed measured formation enthalpies by 0.08 eV per atom and volumes by 2% on average. Its competing phases and elements may have used any of our builds. Put on one zero, their energies agreed within 0.13 meV per atom in nine of ten, but about one magnetic run in fifty ended in another state."}, "notes": ["A learned potential took the relaxation's first steps, and DFT finished it. No distortion of lower symmetry was looked for, except any that an order of spins or orbitals brings, so the crystal may be unstable against one.", "The values with spin–orbit coupling rest on a further run, with no atom moved and the spins started along c. All the others leave it out.", "The hull is built from a list of measured and predicted phases of these elements, in the same method. Most of those were relaxed by a learned potential and then loosely by DFT, which in a few left the potential's cell as it was.", "In our tests the cohesive energies of 22 transition metals missed by 0.4 eV per atom on average, and a compound carries its elements' errors in proportion.", "The states at the Fermi level are averaged over about 0.1 eV.", "A label such as Hf1 counts that element's sites, in the structure's order.", "The formation energy is relative to hcp Hf and antiferromagnetic δ-Mn (lower in r²SCAN than its usual form).", "r²SCAN can give a metal moments that are too large, or that the real one lacks, and can choose the wrong order.", "r²SCAN's large moments on Mn made several metals' volumes over 5% too large in our tests."], "caution": "Some of these results are doubtful; see the notes after them.", "values": {"formation_energy_eV_per_atom": -0.058, "energy_above_hull_meV_per_atom": 37, "cohesive_energy_eV_per_atom": 5.38, "band_gap_eV": 0.0, "states_at_fermi_level_per_eV_per_atom": 0.71, "unenhanced_sommerfeld_coefficient_mJ_per_K2_per_mol_of_atoms": 1.66, "density_g_per_cm3": 11.91, "volume_Å3_per_atom": 19.15, "magnetic_order": "antiferromagnetic", "kind_of_order_is_decided_in_this_method": true, "net_moment_μB_per_formula_unit": 0.0, "formation_energy_with_spin_orbit_eV_per_atom": -0.064, "band_gap_with_spin_orbit_eV": 0.0, "states_at_fermi_level_with_spin_orbit_per_eV_per_atom": 0.7, "dimensions_of_bonding": 3, "is_polar": false, "nearest_neighbours_Å": {"Hf–Mn": 2.67}, "neighbours": {"Hf1": "6 Mn at 2.67 Å and 6 Hf at 3.15 Å [icosahedron]", "Hf2": "4 Mn (2 at 2.85 and 2 at 3.14 Å) and 10 Hf (2 at 3.15, 4 at 3.24 and 4 at 3.27 Å)", "Mn": "9 Hf (3 at 2.67, 3 at 2.85 and 3 at 3.14 Å) and 3 Mn at 2.99 Å [icosahedron]"}, "lowest_mixture_of_other_formulas": [{"formula": "HfMn2", "space_group": "P6_3/mmc", "share_of_atoms": 0.5, "formation_energy_eV_per_atom": -0.192, "structure_is_from": "the Materials Project"}, {"formula": "Hf", "share_of_atoms": 0.5}], "energy_above_that_mixture_meV_per_atom": 37}, "structure": {"origin_choice": 2, "cell": {"a": 12.25}, "sites": [["Hf", "16c", 0, 0, 0], ["Hf", "48f", 0.4363, 0.125, 0.125], ["Mn", "32e", 0.2113, 0.2113, 0.2113]], "relaxed_in": "r²SCAN", "before_relaxation": {"source": "a calculated one from the Materials Project", "space_group": "Fd-3m", "origin_choice": 2, "cell": {"a": 12.167}, "sites": [["Hf", "16c", 0, 0, 0], ["Hf", "48f", 0.435, 0.125, 0.125], ["Mn", "32e", 0.2123, 0.2123, 0.2123]]}}, "notes_on_the_results": {"notes": ["Learned potentials relaxed some other structures of this formula and put them higher, and DFT didn't calculate them, so one may still be lower.", "In its magnetic order, a distortion strains the crystal by up to 0.4% and shifts atoms by up to 0.03 Å, which is averaged out in the structure that is given."]}, "run_times": {"relaxation_and_ground_state": ["The learned potential PET-OMat, first guess at the structure, which DFT may not use (24 atoms): 15 s on 4 vCPUs (Intel Xeon).", "r²SCAN single point, 2 runs (24 atoms, spin-polarised): 52 s (3×3×3 k-mesh) and 5.2 min (5×5×5 k-mesh, light settings) on 4 vCPUs (AMD EPYC).", "r²SCAN relaxation (24 atoms, 5×5×5 k-mesh, spin-polarised, 6 steps): 4.9 min on 4 vCPUs (Intel Xeon Platinum 8488C).", "r²SCAN relaxation (24 atoms, 5×5×5 k-mesh, spin-polarised, 4 steps): 64 s on 16 vCPUs (AMD EPYC).", "r²SCAN single point, 18 runs: from 13 s (24 atoms, 5×5×5 k-mesh, light settings) to 9.9 min (24 atoms, 5×5×5 k-mesh, spin-polarised, light settings) on 4 vCPUs, summing to 54 min.", "r²SCAN single point, 2 runs (spin-polarised, light settings): 20 s (24 atoms, 5×5×5 k-mesh) and 1.9 min (48 atoms, 64 k-points) on 16 vCPUs (AMD EPYC).", "r²SCAN single point, 3 runs (spin-polarised, light settings): from 5 s (24 atoms, 5×5×5 k-mesh) to 6 s (48 atoms, 64 k-points) on one H100 GPU, summing to 18 s.", "r²SCAN single point with band energies (24 atoms, 192 k-points, bands at 59 k-points, spin-polarised): 7 s on one H100 GPU.", "r²SCAN single point with density of states (24 atoms, 75 k-points, 600-point k-mesh for the density of states, spin-polarised): 63 s on 16 vCPUs (AMD EPYC).", "r²SCAN+SOC single point with density of states (24 atoms, 75 k-points, 600-point k-mesh for the density of states): 11 s on one H100 GPU.", "Together these used 5.5 vCPU-hours and 36 s of an H100."]}}